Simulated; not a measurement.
{"formula": "ScRh3", "space_group": "Pm-3m", "property": "band gap", "method": {"name": "HSE06, without phonons or spin–orbit coupling", "program": "dft", "known_error": "In our tests HSE06 closed several narrow gaps, of up to 0.3 eV, and an optical one of 0.75 eV. A zero can also be false where the real crystal has a lower symmetry."}, "structure": {"cell": {"a": 3.896}, "sites": [["Sc", "1a", 0, 0, 0], ["Rh", "3c", 0, 0.5, 0.5]], "relaxed_in": "r²SCAN", "starting_structure": "a measured one from the Crystallography Open Database"}, "values": {"band_gap_eV": 0.0}, "ground_state": {"method": "r²SCAN", "program": "dft", "energy_above_hull_meV_per_atom": 0, "band_gap_eV": 0.0, "magnetic_order": "none"}, "run_times": {"this_property": ["HSE06 single point with band energies (4 atoms, 256 k-points, bands at 3 k-points): 23 s on 16 vCPUs (AMD EPYC)."]}}